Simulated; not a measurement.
{"formula": "Ca0.5Sc0.5Cu2Si2", "space_group": "I4/mmm", "property": "random alloy", "of": {"alloy": "Ca1-xScxCu2Si2", "x": 0.5}, "method": {"name": "r²SCAN on a special quasirandom cell of 80 atoms, at 0 K and without the entropy of mixing", "program": "The DFT code, and icet 4.0 for the arrangement", "known_error": "We have no test on such alloys, and in our tests on eight alloys of two metals, the mixing energy missed the measured or fitted one by 17 meV per atom on average, and by 48 in Cu–Au."}, "notes": ["Neither end member was found to have moments, and the cell was calculated without spin.", "The distances are means over each shared site's 16 nearest atoms.", "The formation energy is relative to fcc Ca, hcp Sc (ferromagnetic in r²SCAN, unlike the real metal; the moments lower that metal by about 40 meV per Sc atom), fcc Cu and diamond Si."], "values": {"mixing_energy_meV_per_atom": 7.1, "interaction_parameter_eV_per_shared_site": 0.141, "formation_energy_eV_per_atom": -0.472, "density_g_per_cm3": 4.92, "volume_Å3_per_atom": 15.24, "volume_above_vegards_law_percent": -0.1, "mean_nearest_neighbour_distances_Å": {"Ca–Cu": 3.17, "Ca–Si": 3.03, "Sc–Cu": 3.15, "Sc–Si": 2.98}}, "structure": {"cell": {"a": 3.916, "c": 9.938}, "sites": [[{"Ca": 0.5, "Sc": 0.5}, "2a", 0, 0, 0], ["Cu", "4d", 0, 0.5, 0.25], ["Si", "4e", 0, 0, 0.3833]], "relaxed_in": "r²SCAN", "starting_structure": "one between the relaxed CaCu2Si2 and ScCu2Si2, both begun in the structure of CaCu2Si2, which is a measured one from the Crystallography Open Database"}, "ground_state": {"method": "r²SCAN", "program": "dft", "energy_above_hull_meV_per_atom": 7}, "notes_on_the_results": {"notes": ["The mixing energy takes the end members on the cell's own k-points, and would be 7.0 meV per atom with them on their usual meshes. In our tests on small cells of metals, the k-points left errors of up to 4 meV per atom in the mixing energy.", "The structure is the supercell's average, in CaCu2Si2's symmetry, and the atoms lie up to 0.09 Å from its sites. A learned potential took the relaxation's first steps, and DFT finished it."]}, "run_times": {"this_property": ["r²SCAN single point, 5 runs (5 atoms): from 7 s (128 k-points, spin-polarised) to 10 s (1,125 k-points) on 4 vCPUs (AMD EPYC), summing to 40 s.", "r²SCAN relaxation, 2 runs (5 atoms): 12 s (512 k-points, 6 steps) and 15 s (1,125 k-points, 5 steps) on 4 vCPUs (AMD EPYC).", "r²SCAN single point with band energies (5 atoms, 576 k-points, bands at 284 k-points): 16 s on 4 vCPUs (AMD EPYC).", "The learned potential PET-MAD, first guess at the structure, which DFT may not use (5 atoms): 14 s on 4 vCPUs (AMD EPYC).", "r²SCAN single point, 7 runs (5 atoms): from 5 s (147 k-points, spin-polarised) to 49 s (1,920 k-points) on 4 vCPUs (AMD EPYC), summing to 2.2 min.", "r²SCAN single point (80 atoms, 120 k-points): 5.4 min on 16 vCPUs (AMD EPYC).", "r²SCAN relaxation, 2 runs (5 atoms): 8 s (512 k-points, 6 steps) and 18 s (1,200 k-points, 4 steps) on 4 vCPUs (AMD EPYC).", "r²SCAN relaxation (80 atoms, 48 k-points, 4 steps): 3.7 min on 16 vCPUs (AMD EPYC).", "r²SCAN single point with band energies (5 atoms, 600 k-points, bands at 284 k-points): 14 s on 4 vCPUs (AMD EPYC).", "The learned potential PET-MAD, relaxations of the shaken end members, with the choice of their supercell (80 atoms): 65 s on 4 vCPUs (AMD EPYC).", "icet and the learned potential PET-MAD, search for a special quasirandom structure, and its relaxation to start DFT from (80 atoms): 49 s on 4 vCPUs (AMD EPYC).", "Together these used 2.9 vCPU-hours.", "Its runs, timed or not, include those on its pure end members."]}}